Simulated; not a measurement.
{"formula": "NaIn(AsO4)F", "space_group": "C2/c", "property": "band gap", "method": {"name": "HSE06, without phonons or spin–orbit coupling, but for the values that name the coupling", "program": "dft", "known_error": "In our tests on crystals other than halides to which it gave 4 to 6 eV, HSE06 missed 14 measured band gaps by 0.4 eV on average, nearly always too narrow, and 28 edges of absorption by as much, either way."}, "notes": ["HSE06's band edges were sought on its k-mesh, at points where the ground state's bands lie at or near their edges, and where its own levels pointed to a narrower gap. So a place that symmetry doesn't fix is usually taken from those bands, and is only rough.", "Coordinates of k are in the reciprocal axes of the conventional cell."], "values": {"band_gap_eV": 4.7, "gap_type": "indirect, but nearly direct", "valence_top_at": "near k = (0.4, 0, −0.42)", "conduction_bottom_at": "Γ", "least_direct_gap_eV": 4.73, "least_direct_gap_at": "Γ", "band_gap_with_spin_orbit_eV": 4.7}, "structure": {"cell": {"a": 6.9, "b": 8.952, "c": 7.708, "beta": 115.66}, "sites": [["Na", "4e", 0, 0.3414, 0.25], ["In", "4a", 0, 0, 0], ["As", "4e", 0, 0.6859, 0.25], ["O", "8f", 0.1203, 0.2078, 0.6427], ["O", "8f", 0.1776, 0.4302, 0.9157], ["F", "4e", 0, 0.0952, 0.25]], "relaxed_in": "r²SCAN", "starting_structure": "a calculated one from the Open Quantum Materials Database"}, "ground_state": {"method": "r²SCAN", "program": "dft", "energy_above_hull_meV_per_atom": 0, "band_gap_eV": 3.54, "magnetic_order": "none"}, "notes_on_the_results": {"notes": ["Spin–orbit coupling doesn't change the gap in r²SCAN on this structure, and so is taken not to change HSE06's."]}, "run_times": {"this_property": ["HSE06 single point with band energies (16 atoms, 30 k-points, bands at 5 k-points): 17 s on 16 vCPUs (AMD EPYC).", "r²SCAN+SOC single point with band energies (16 atoms, 45 k-points, with a search for the band edges over many further k-points): 17 s on 16 vCPUs (AMD EPYC).", "Together these used 9.1 vCPU-minutes.", "Of these, the runs added for a study of the band edges with spin–orbit coupling (methods run: r²SCAN+SOC) used 4.5 vCPU-minutes.", "A calculation may also rest on runs that weren't added for it."]}}